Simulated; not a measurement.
{"formula": "NiO", "space_group": "Fm-3m", "property": "the optical frequencies, with the atoms that move in each", "method": {"name": "lattice dynamics at Γ, starting from the crystal as relaxed in PBE+D3", "program": "our DFT code", "run_in": "PBE+D3", "as_run": ["Our DFT code calculated the vibrations at Γ by perturbation theory in PBE+D3, for the relaxed crystal, in its magnetic order and averaged over that order's domains."], "in_general": "The harmonic frequencies at the zone centre of the primitive cell are calculated in the ground state's own method and magnetic order, for a metal or an insulator. They leave out the longitudinal shift, anharmonicity and the rest of the zone, so they can't show that a crystal is stable. Against 15 or more crystals' measurements, r²SCAN's and HSE06's highest frequency was typically 2 or 3% off, more if soft. Our DFT code gives the force constants, or VASP the forces on displaced atoms, from which our own scripts take them. The scripts impose the crystal's symmetry and the acoustic sum rule, and find the modes."}, "notes": ["Our DFT code calculated the vibrations at Γ by perturbation theory in PBE+D3, for the relaxed crystal, in its magnetic order and averaged over that order's domains."], "caution": "Some of these results are doubtful; see the notes after them.", "values": {"lowest_optical_vibration_at_Γ_in_cm⁻¹": 345, "highest_vibration_at_Γ_without_the_longitudinal_shift_in_cm⁻¹": 345}, "structure": {"cell": {"a": 4.17}, "sites": [["Ni", "4a", 0, 0, 0], ["O", "4b", 0.5, 0.5, 0.5]], "relaxed_in": "PBE+D3", "starting_structure": "a measured one from the Crystallography Open Database"}, "notes_on_the_results": {"notes": ["Optical vibrations at Γ in cm⁻¹: 345 (×3). Its kinetic energy is 79% O and 21% Ni. In a polar crystal these are the transverse frequencies.", "Each element's frequency in cm⁻¹, if one of its atoms moved in every primitive cell, all in step, with the other atoms held, as a root mean square over sites and directions: Ni 160 and O 306. That leaves out the forces between an atom and its own copies, the nearest 2.9 Å away, so an atom that moved alone could be far faster. The root mean square of all the frequencies at Γ, with the three acoustic ones as zero, is 244 cm⁻¹."], "on_the_method": {"caveats": ["D3's coefficients change steeply with this crystal's size, which may have given it a false cell, energy, modulus or magnetic order."]}}, "run_times": {"this_calculation": ["Our DFT code, PBE+D3 DFPT Γ-point phonons with their ground state (4 atoms, 784 k-points, spin-polarised): 81 s on 16 vCPUs (Intel Xeon)."]}}